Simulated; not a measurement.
{"formula": "Ti5Pt6Cu", "space_group": "Immm", "property": "magnetic ground state among collinear orders", "method": {"name": "r²SCAN", "program": "dft", "known_error": "On metals with no moment on V to Ni or in an f shell in our tests, it told rightly whether a magnet has a net moment or is an antiferromagnet in 4 of 7, gave moments to 7 of 18 that have no magnetic order, and made weak magnets' moments several times too large. Its competing phases and elements may have used any of our builds. Put on one zero, their energies agreed within 0.13 meV per atom in nine of ten, but about one magnetic run in fifty ended in another state."}, "notes": ["The moments are spins alone, and a site's is that within a sphere whose radius is about 0.4 of its atom's shortest bond.", "A label such as Ti1 counts that element's sites, in the structure's order.", "The values with spin–orbit coupling rest on a further run, with no atom moved and the spins started along c. All the others leave it out.", "r²SCAN can give a metal moments that are too large, or that the real one lacks, and can choose the wrong order."], "caution": "Some of these results are doubtful; see the notes after them.", "values": {"magnetic_order": "antiferromagnetic", "kind_of_order_is_decided_in_this_method": true, "net_moment_μB_per_formula_unit": 0.0, "site_moments_μB": {"Ti1": [0.55, -0.55], "Ti2": [0.3, -0.3], "Ti3": [0.7, -0.7]}, "with_spin_orbit": {"sizes_of_spin_moments_μB": {"Ti": {"from": 0.3, "to": 0.69}}}, "without_it_on_the_same_k_points": {"sizes_of_spin_moments_μB": {"Ti": {"from": 0.31, "to": 0.7}}}, "list_of_orders": [{"order": "the ground state's order (spins opposed in none of the Ti1–Ti3 pairs at 2.78 Å, all of the Ti2–Ti3 pairs at 3.81 Å, none of the Ti3–Ti3 pairs at 3.90 Å and none at 3.96 Å)", "energy_meV_per_magnetic_atom": -5.4}, {"order": "spins opposed in none of the Ti1–Ti3 pairs at 2.78 Å, half of the Ti2–Ti3 pairs at 3.81 Å, none of the Ti3–Ti3 pairs at 3.90 Å and none at 3.96 Å", "energy_meV_per_magnetic_atom": -4.0}, {"order": "parallel spins", "energy_meV_per_magnetic_atom": 0}]}, "structure": {"cell": {"a": 3.965, "b": 7.603, "c": 11.951}, "sites": [["Ti", "2a", 0, 0, 0], ["Ti", "4i", 0, 0, 0.3355], ["Ti", "4j", 0.5, 0, 0.1634], ["Pt", "4h", 0, 0.2444, 0.5], ["Pt", "8l", 0, 0.2518, 0.1673], ["Cu", "2d", 0.5, 0, 0.5]], "relaxed_in": "r²SCAN", "starting_structure": "a calculated one from the Alexandria database"}, "ground_state": {"method": "r²SCAN", "program": "dft", "energy_above_hull_meV_per_atom": 41}, "notes_on_the_results": {"notes": ["By their coarse meshes of k-points, the list's energies can be several meV off.", "Spins are parallel out to 3.97 Å, and opposed in all of the Ti3–Ti3 pairs at 4.76 Å and in all of the Ti1–Ti3 pairs at 5.53 Å. That leaves out the Ti atoms with smaller moments. The spins form alternating (010) layers, 3.8 Å apart.", "This is the lowest state found from 27 collinear starts. The list's distances and energies, per magnetic atom, are from rougher runs with fewer k-points, on the structure relaxed from parallel spins. With the two compared states relaxed and with the full k-points, this state lies 5.1 meV per magnetic atom below parallel spins. The list leaves out further states, from +9.1 up. The atoms that count as magnetic here are 3/5 of the Ti."]}}